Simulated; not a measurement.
{"step": "AlCl3F* → AlCl3* + F*", "face": "RhAl(110)", "about": "Part of a network of reactions for the thermal atomic layer deposition of RhAl on itself. The slab was cut from the crystal at rev-vdW-DF2's lattice (a = 2.990 Å), and is 6.4 Å thick, with its lowest 50% of atoms held and Al and Rh outermost. In rev-vdW-DF2 it had the lowest surface energy of 8 endings of 5 low-index faces that aren't polar, each in its smallest cell, at chemical potentials midway between those of the film's equilibria with its two neighbouring solids. In rev-vdW-DF2's tests of this slab with Cl, CO and an adatom, a finer k-mesh than the energies' moved an energy of adsorption by up to 0.04 eV (2.3%), a wider cell (where the site was the same) by 0.009 eV (0.5%), and more held layers by 0.06 eV (3.7%), where the percentages are of those energies' mean size.", "method": "Plane-wave PAW DFT in our DFT code. rev-vdW-DF2 made the structures and vibrations, from starts that learned potentials proposed, and r²SCAN+rVV10, optB88-vdW and RPBE are single points on those structures. optB88-vdW is close kin to rev-vdW-DF2, so their agreement shows little, and RPBE has no dispersion, so it binds large fragments too weakly. A star marks what is adsorbed. Each fragment is alone in its cell on a clean face, where a film that grows is crowded and rough. Energies are electronic, with no zero-point energy unless they say so. The slab is Al32Rh32, with its lowest 32 atoms held, in a cell of 1.01 nm² by 22.5 Å, with a dipole correction. Its k-mesh is 2×2 shifted for structures and 3×3 for energies, which are extrapolated from a Gaussian smearing of 0.2 eV. Each energy had a search for lower electronic states. rev-vdW-DF2's also tested for a magnet, and the other methods have spin only where it found one. Wavenumbers are with the slab held still, so by the reduced mass the stretch of a bond to one of its atoms is too low, by up to about half where that atom is much the lighter. Reactants and products are each at their lowest found, and apart, from runs that aren't among those timed here. For a metal complex that any cycle doses, a whole silane, H2, O2, O3 and N2O, that is only among the forms in which it lands from the gas. Atoms count as bonded within 1.22 times the sum of their covalent radii plus 0.1 Å, and hollows of different stacking aren't told apart.", "search": "The learned potential PET-MAD began 36 scans and 80 guesses with the bonds half made, and refined the lowest. DFT tried 1 of the lowest paths, and a lower one may exist. Moves between sites and conformers are taken to be faster than the step. One calculator jumped between all these structures, which is the likely cause of any warning on its trajectory's energy.", "known_errors": ["Against 15 barriers of small molecules on Ru, Rh, Ir and NiAl, derived from measurements (three are those of functionals that match molecular beams, one of them RPBE), the mean absolute error was 0.41 eV (46% of the mean size) in rev-vdW-DF2, 0.50 (55%) in r²SCAN+rVV10, 0.35 (39%) in optB88-vdW and 0.16 (18%) in RPBE. On average rev-vdW-DF2 put the 7 from the gas 0.56 eV (77%) too low, the 5 splittings on the surface 0.29 eV (31%) too low and the 3 recombinations 0.28 eV (22%) too high. In rev-vdW-DF2, 29 differences between them of over 0.2 eV (0.87 on average) were 58% off, and 86% had the right sign. So rev-vdW-DF2 missed our pass mark (0.2 eV and 25%, with differences under 50% off and 85% right in sign). RPBE met it. Trends between faces are barely tested. No measured case had a halogen, a precursor or a large ligand, or was on Mo or a silicide.", "In all 26 whole reactions that were checked against tabulated enthalpies (of metal halides, carbonyls and RuO₄), all four methods put the way from the gaseous precursor to the film too far uphill, by a mean 1.6 to 1.9 eV a molecule (47% to 57% of the mean size). Their spread doesn't show this error, and how it's shared among the steps is unknown.", "A random 162 steps were searched again on PET-MAD alone, about three times as hard and from another seed. In rev-vdW-DF2 its top was over 0.1 eV lower (about 14% of a typical barrier) in 24, and that much higher in 11. Only 10 of the lower ones were converged saddles that lead to the products, and those were at most 0.5 eV lower.", "As a test of the program alone, VASP made r²SCAN+rVV10 single points on the same structures for 1099 steps of smaller fragments without spin. Its barriers differed from our DFT code's by a mean 0.004 eV (0.6% of their mean size), and by at most 0.03."], "outcome": "On the lowest proposed path DFT couldn't converge this step's saddle, so the barrier is only an estimate, which may be too high or too low. The top is no stationary point: DFT relaxed it with its reacting coordinates held where PET-MAD's path was highest, and with springs on any other bond within the adsorbate that was about to part. Its distances from the slab were held too, as a first relaxation slid away from that point or was otherwise unsound. ", "reaction_energy_eV": {"rev-vdW-DF2": 0.49, "r²SCAN+rVV10": 0.63, "optB88-vdW": 0.51, "RPBE": 0.42, "range": "0.21 eV, 41% of their mean size (0.14 eV without RPBE)", "signs": "agree"}, "in_rev-vdW-DF2": {"apart": {"AlCl3F*": "Cl to 1 Rh (×2); F to 1 Al", "AlCl3*": "Al to 1 Al and 1 Rh; Cl to 1 Rh; Cl to 1 Al", "F*": "F to 1 Al"}, "at_the_top": {"bonds_to_the_slab_Å": {"Al1–Rh(s)": [2.62, 2.63], "Al1–Al(s)": [2.86], "Cl2–Rh(s)": [2.61], "Cl4–Rh(s)": [2.62], "F5–Al(s)": [1.76]}, "own_bonds_Å": {"Al1–Cl2": 2.25, "Al1–Cl3": 2.11, "Al1–Cl4": 2.24}, "bader_charge_e": -0.87, "bader_charges_e": {"Al1": 2.15, "Cl2": -0.7, "Cl3": -0.77, "Cl4": -0.7, "F5": -0.85}, "work_function_eV": {"clean": 5.05, "with_it": 5.58}, "d_band_centre_of_the_bonded_atoms_when_clean_eV": -1.61, "largest_move_of_a_slab_atom_Å": 0.2, "wavenumbers_cm-1": "22i 48 54 62 78 99 119 146 158 214 221 305 397 468 516", "structure_Å": "Al1 0.00 0.00 2.15; Cl2 0.14 2.23 2.39; Cl3 1.06 -0.69 3.84; Cl4 -2.03 -0.91 2.41; F5 2.28 -1.85 1.43; Al(s) 1.55 -1.10 0.01; Rh(s) 0.71 1.33 0.01; Rh(s) -1.02 -1.12 0.00"}}, "run_times": ["a search for a fragment's poses with the learned potential PET-MAD (69 atoms): 358 s on 16 vCPUs (AMD EPYC).", "a search for a step's saddles with the learned potential PET-MAD (69 atoms): 2,070 s on 16 vCPUs (Intel Xeon).", "rev-vdW-DF2 search for a saddle and its ends in our DFT code, with the learned potential PET-MAD choosing the steps (69 atoms): 484 s on 16 vCPUs (AMD EPYC).", "rev-vdW-DF2 relaxation of a slab in our DFT code (64 atoms): 21 s on 16 vCPUs (AMD EPYC).", "rev-vdW-DF2 single point on a slab in our DFT code, with a search for lower electronic states, 3 runs (64 to 69 atoms): 12 to 495 s each on 16 vCPUs (AMD EPYC, Intel Xeon).", "r²SCAN+rVV10 single point on a slab in our DFT code, with a search for lower electronic states, 2 runs (64 to 69 atoms): 55 to 114 s each on 16 vCPUs (AMD EPYC, Intel Xeon).", "optB88-vdW single point on a slab in our DFT code, with a search for lower electronic states, 2 runs (64 to 69 atoms): 19 to 28 s each on 16 vCPUs (AMD EPYC).", "RPBE single point on a slab in our DFT code, with a search for lower electronic states, 2 runs (64 to 69 atoms): 16 to 35 s each on 16 vCPUs (AMD EPYC).", "rev-vdW-DF2 relaxation of a held top in our DFT code, with the learned potential PET-MAD choosing the steps (69 atoms): 37 s on 16 vCPUs (AMD EPYC).", "rev-vdW-DF2 force constants of an adsorbate by finite differences in our DFT code (69 atoms): 205 s on 16 vCPUs (AMD EPYC)."]}